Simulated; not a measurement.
{"formula": "Na3LiU2Se6", "space_group": "C2/m", "property": "plasma frequency and Fermi velocity", "method": {"name": "r²SCAN+rVV10", "program": "The DFT code and BoltzTraP2 26.3.1", "known_error": "In our tests on 28 metals, its plasma frequencies missed the measured ones by 13% in the median and were mostly too high, most of all in the magnets Fe and FeSn, at 1.7 and 2.6 times the measured."}, "notes": ["BoltzTraP2 interpolated the bands from 1550 irreducible k-points. The sums over the Fermi surface are at 300 K, without spin–orbit coupling. The plasma frequency is Drude's, unscreened. All electrons are taken to have one mean free path λ, which isn't calculated. Correlations that make electrons heavier are left out.", "In reality an actinide's 5f bands are much changed by spin–orbit coupling and by correlation, which are left out, so these figures are only a rough guide wherever those bands reach the Fermi level.", "These are the figures of the magnetic order that is given, and can change much with that order.", "The remaining notes are on the crystal's structure and ground state.", "A partly filled 5f shell has several states in r²SCAN, and a calculation can end in one that is up to 0.1 eV per atom above the lowest, with another gap and another ranking of the magnetic orders.", "The ground state's moments on uranium are the spins alone, without the orbital moments that spin–orbit coupling brings. The real moments on uranium, and their order, may be quite different, or they may vanish.", "r²SCAN puts the filled 5f levels of uranium too high and the empty ones too low, which can close a gap, and then makes its magnetic order unreliable.", "The ground state's two gaps alone don't show whether spin–orbit coupling has inverted the bands.", "r²SCAN+rVV10 can give a metal moments that are too large, or that the real one lacks, and can choose the wrong order."], "caution": "Some of these results are doubtful; see the notes after them.", "structure": {"cell": {"a": 7.132, "b": 12.361, "c": 7.216, "beta": 109.23}, "sites": [["Na", "2a", 0, 0, 0], ["Na", "4g", 0, 0.337, 0], ["Li", "2d", 0, 0.5, 0.5], ["U", "4h", 0, 0.1672, 0.5], ["Se", "4i", 0.2355, 0, 0.7319], ["Se", "8j", 0.2481, 0.3294, 0.731]], "relaxed_in": "r²SCAN+rVV10", "starting_structure": "a calculated one from the Alexandria database"}, "values": {"plasma_frequency_eV": 0.43, "rms_fermi_velocity_1e5_m_per_s": 1.12, "resistivity_times_mean_free_path_1e-16_ohm_m2": 314, "lowest_plasma_frequency_eV": 0.11, "highest_plasma_frequency_eV": 0.65, "resistivity_times_mean_free_path_along_best_axis_1e-16_ohm_m2": 148, "resistivity_times_mean_free_path_along_worst_axis_1e-16_ohm_m2": null, "spin_polarisation_of_current_percent": 100}, "ground_state": {"method": "r²SCAN+rVV10", "program": "dft", "energy_above_hull_meV_per_atom": 3, "magnetic_order": "ferromagnetic", "kind_of_order_is_decided_in_this_method": false}, "notes_on_the_results": {"notes": ["The plasma frequency is 0.65 eV along b, 0.35 along a and 0.11 normal to the ab plane, with a root mean square of 0.43.", "The resistivity times λ is 148 × 10⁻¹⁶ Ω m² along b, 403 along a and 3400 normal to the ab plane, with a harmonic mean of 314. A product of over 999 isn't given as a value, since it is only rough, and the k-mesh's noise can make it far too low.", "The mean plasma frequency is 0.43 eV for the majority spin and 0.00 eV for the minority spin, which add in squares. In these sums the two spins have 0.14 and 0.00 states per eV and atom. With one relaxation time, the current's spin polarisation is 100%, in favour of the majority spin.", "A plasma frequency under 0.2 eV may be mostly the k-mesh's noise.", "In this method it has few carriers, whose number rests on a slight overlap of the bands, so these figures are only rough.", "The remaining notes are on the crystal's structure and ground state.", "The magnetic order is undecided, since the lowest states are too close to rank with confidence.", "The ground state's bands, in r²SCAN+rVV10, touch or overlap only slightly, and that functional can close a real gap."]}, "run_times": {"this_property": ["r²SCAN+rVV10 single point with band energies, 8 runs (12 atoms, 288 k-points, spin-polarised): from 54 s to 2.1 min (both of those: bands at 775 k-points) on 16 vCPUs, summing to 10 min.", "BoltzTraP2, band interpolation and Boltzmann transport, 4 runs (12 atoms, 4 bands): from 3 s (88 irreducible k-points) to 10 s (1,550 irreducible k-points) on 4 vCPUs (AMD EPYC), summing to 20 s.", "Together these used 2.8 vCPU-hours."]}}